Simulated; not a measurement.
{"formula": "Cu2InGaS4", "space_group": "I-4", "property": "point defect", "of": {"defect": "S vacancy"}, "method": {"name": "r²SCAN supercell at one k-point, searched from several starting structures in PBEsol, corrected for its size, and set against HSE06's band edges", "program": "VASP 6.6.1, with our DFT code for the band edges and the permittivity, and pydefect 0.10.1 for the correction", "known_error": "Seven anion vacancies' levels were 0.6 eV from measured ones on average; formation energies were 0.5 eV off for Schottky and Frenkel pairs, nearly all in halides, and a like calculation of neutral oxygen vacancies was 0.8 eV off."}, "notes": ["Charges from +2 to −2 were calculated, in a supercell of 48 atoms whose images lie 10.1 Å apart. There, at one mean-value k-point, away from Γ, VASP relaxed twelve defect structures with PBEsol, and then, with r²SCAN, the best at each charge that the defect held. A relaxation stops, often at its first step in the second functional, once it is predicted to gain under 4 meV more in the first or 8 meV in the second, and that gain is counted. One that runs out of steps may have up to 50 meV left. The size correction (after Kumagai and Oba) uses a static permittivity of 10.3 to 10.9 by axis.", "Only the nearest neighbours are listed, so longer bonds may be left out.", "The remaining notes are on the crystal's structure and ground state.", "r²SCAN puts Cu's and Ag's filled d levels too high, so such a compound's gap is typically 0.6 to 1.1 eV too narrow, and can close."], "values": {"host_band_gap_eV": 1.67, "stable_charges": [0], "transition_levels": [], "formation_energy_with_fermi_level_at_valence_band_top_eV": {"0": 1.35, "-1": 3.09, "-2": 4.85}, "formation_energy_with_fermi_level_in_mid_gap_eV": 1.35, "growth_for_these_energies": {"favours_the_defect": "most", "chemical_potentials_from_elements_at_0_K_eV": {"S": -1.16}, "in_equilibrium_with": ["elemental Cu", "solid CuGaS₂ from the Materials Project", "solid InS from the Materials Project"]}, "opposite_growth": {"chemical_potentials_from_elements_at_0_K_eV": {"S": -0.08}, "in_equilibrium_with": ["solid CuGaS₂ from the Materials Project", "solid Cu₂GaS₃ from Alexandria", "solid CuIn₅S₈ from the Materials Project"], "adds_to_formation_energy_eV": 1.08}}, "structure": {"cell": {"a": 5.416, "c": 10.839}, "sites": [["Cu", "2a", 0, 0, 0], ["Cu", "2c", 0, 0.5, 0.25], ["In", "2b", 0, 0, 0.5], ["Ga", "2d", 0, 0.5, 0.75], ["S", "8g", 0.2342, 0.2363, 0.8685]], "relaxed_in": "r²SCAN", "starting_structure": "a calculated one from the Open Quantum Materials Database"}, "ground_state": {"method": "r²SCAN", "program": "our DFT code", "energy_above_hull_meV_per_atom": 4, "magnetic_order": "none"}, "notes_on_the_results": {"notes": ["Aligned by the mean electrostatic potential, HSE06's valence-band top lies 0.71 eV below r²SCAN's, and its conduction-band bottom 0.15 eV above r²SCAN's, whose gap is 0.81 eV with the supercell's settings. Unless it is said below, a deep level stays put while those edges move, so its depth changes by that edge's shift.", "The defect is neutral at every Fermi level, with no level in the gap. No negative state was found to be stable in the gap (though the crossing (0/−1) lies only 0.07 eV inside the conduction band).", "At a charge of 0, its 2 nearest Cu (at first 2.31 Å away) move about 0.5 Å outwards, its nearest Ga (at first 2.30 Å away) moves about 0.25 Å inwards, and its nearest In (at first 2.48 Å away) moves about 0.65 Å inwards.", "At a charge of −2 it or the atoms near it can rearrange, but the best such structure that was found misses being stable by 0.15 eV where it comes nearest: one Cu atom nearby moves 1.0 Å towards the site, and then has 2 S at 2.36 to 2.41 Å and 1 Ga at 2.39 Å.", "These energies put the crystal 4 meV per atom above its competing phases of other formulas, which is within the functional's error, so it is taken as level with them, which narrows the chemical potentials' range or fixes them."]}, "run_times": {"this_property": ["Our DFT code, r²SCAN single point (8 atoms, 75 k-points): 11 s on 4 vCPUs (AMD EPYC).", "Our DFT code, HSE06 single point (8 atoms, 5×5×5 k-mesh): 37 s on 16 vCPUs (AMD EPYC).", "Our DFT code, r²SCAN single point with band energies (8 atoms, 128 k-points, bands at 4 k-points): 14 s on 4 vCPUs (AMD EPYC).", "Our DFT code, r²SCAN DFPT Γ-point phonons, permittivity and Born charges with their ground state (8 atoms, 245 k-points, further k-points of its own for the field's response): 67 s on 16 vCPUs (AMD EPYC).", "pydefect, finite-size charge corrections, 11 runs: 3 to 4 s each on 4 vCPUs (AMD EPYC), summing to 34 s.", "Its runs, timed or not, include those on the perfect crystal, and any on an element, but not those behind its hull of competing phases."]}}